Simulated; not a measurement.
{"series": "Loss of vinyl from In(vinyl)Z2 as a radical, in the gas", "what_changes": "the ligand Z, which stays", "about": "These values are gathered from the members' own records, and the series may have further members that aren't given here. A pair of members is compared in the methods that have both. The methods disagree on it if two put it in opposite orders, each by more than any stated margin, and it's otherwise too close to tell if one is within that margin. Signs are counted likewise. A percentage is null where the mean size is within the margin. Agreement between methods doesn't show that they're right.", "quantities": [{"quantity": "the reaction's enthalpy at 298 K, in kJ/mol", "methods_and_checks": ["Single points, in Gaussian bases, on PBE0-D3(BJ) structures, with shared vibrational and spin–orbit terms. CCSD(T) is in a triple-zeta basis, with MP2's correction to quadruple zeta. A member may never have been made. The check that follows covers only the members that are marked as within it. On 36 measured main-group bond enthalpies (nearly all to H, halogens or alkyls, and none of them to Ga or In), ωB97M-V is off by a mean of 10 kJ/mol (3.1%), and passes the marks that were set beforehand."], "members": [{"member": "InH2(vinyl) (Z = H)", "ωB97M-V": 306.1, "PBE0-D3(BJ)": 292.2, "r²SCAN-D4": 275.9, "ωB97M(2)": 309.4, "CCSD(T)": 304.8}, {"member": "InMe2(vinyl) (Z = Me)", "ωB97M-V": 304.0, "PBE0-D3(BJ)": 288.8, "r²SCAN-D4": 271.2, "ωB97M(2)": 306.6, "CCSD(T)": 302.4}, {"member": "In(vinyl)3 (Z = vinyl, vinyl)", "ωB97M-V": 306.7, "PBE0-D3(BJ)": 291.2, "r²SCAN-D4": 272.2, "ωB97M(2)": 309.3, "CCSD(T)": 304.7}, {"member": "In(vinyl)Cl2 (Z = Cl)", "ωB97M-V": 294.1, "PBE0-D3(BJ)": 278.8, "r²SCAN-D4": 262.9, "ωB97M(2)": 297.6, "CCSD(T)": 292.9}], "agreement": {"margin": 4.0, "all methods": {"on_each_member's_sign": {"agree": 4, "disagree": 0}, "on_each_pair's_order": {"agree": 3, "disagree": 0, "too_close_to_tell": 3}}, "PBE0-D3(BJ) against ωB97M-V": {"on_each_member's_sign": {"agree": 4, "disagree": 0}, "on_each_pair's_order": {"agree": 3, "disagree": 0, "too_close_to_tell": 3}, "mean_difference": -15.0, "mean_absolute_difference_as_percent_of_the_mean_size": 4.9, "mean_absolute_difference_in_changes_between_members_as_percent_of_their_mean_size": 12.3}, "r²SCAN-D4 against ωB97M-V": {"on_each_member's_sign": {"agree": 4, "disagree": 0}, "on_each_pair's_order": {"agree": 3, "disagree": 0, "too_close_to_tell": 3}, "mean_difference": -32.2, "mean_absolute_difference_as_percent_of_the_mean_size": 10.6, "mean_absolute_difference_in_changes_between_members_as_percent_of_their_mean_size": 36.3}, "ωB97M(2) against ωB97M-V": {"on_each_member's_sign": {"agree": 4, "disagree": 0}, "on_each_pair's_order": {"agree": 3, "disagree": 0, "too_close_to_tell": 3}, "mean_difference": 3.0, "mean_absolute_difference_as_percent_of_the_mean_size": 1.0, "mean_absolute_difference_in_changes_between_members_as_percent_of_their_mean_size": 8.5}, "CCSD(T) against ωB97M-V": {"on_each_member's_sign": {"agree": 4, "disagree": 0}, "on_each_pair's_order": {"agree": 3, "disagree": 0, "too_close_to_tell": 3}, "mean_difference": -1.53, "mean_absolute_difference_as_percent_of_the_mean_size": 0.5, "mean_absolute_difference_in_changes_between_members_as_percent_of_their_mean_size": 6.8}}}, {"quantity": "the length of the bond that breaks, in Å", "methods_and_checks": ["Relaxed in PBE0-D3(BJ), in the DFT code. On 33 measured gas-phase bond lengths, PBE0-D3(BJ) is off by a mean of 0.009 Å (0.5%), and passes the marks that were set beforehand."], "members": [{"member": "InH2(vinyl) (Z = H)", "PBE0-D3(BJ)": 2.136}, {"member": "InMe2(vinyl) (Z = Me)", "PBE0-D3(BJ)": 2.149}, {"member": "In(vinyl)3 (Z = vinyl, vinyl)", "PBE0-D3(BJ)": 2.14}, {"member": "In(vinyl)Cl2 (Z = Cl)", "PBE0-D3(BJ)": 2.108}]}]}